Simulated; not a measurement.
{"formula": "C14H15Cl2NS", "space_group": "P-1", "property": "relaxed structure and formation energy", "method": {"name": "r²SCAN+rVV10", "program": "dft", "known_error": "On molecular and organic crystals with hydrogen in our tests, none with a Hubbard U, it put 14 formation energies 0.1 eV per atom below their measured enthalpies, and made volumes 5% too small, on average. Its competing phases and elements may have used any of our builds. Put on one zero, their energies agreed within 0.13 meV per atom in nine of ten, but about one magnetic run in fifty ended in another state."}, "notes": ["The hull is built from a list of measured and predicted phases of these elements, in the same method. Most of those were relaxed by a learned potential and then loosely by DFT, which in a few left the potential's cell as it was.", "The formation energy leaves out zero-point energy, which matters with so much hydrogen, and in our tests those of compounds rich in N–H bonds lay 0.06 to 0.19 eV per atom below their measured enthalpies.", "The cohesive energy is relative to free atoms, and not to free molecules.", "An organic compound can lie far above the hull and still keep, since its bonds change only over high barriers.", "The groups are judged by their atoms' distances, and leave out bonds to metals.", "A label such as C1 counts that element's sites, in the structure's order.", "The formation energy is relative to graphite, H₂ molecules, N₂ molecules, orthorhombic S₈ and Cl₂ molecules.", "Our list of phases has no other structure of this formula, so none was compared.", "In a crystal of molecules, the gap in r²SCAN+rVV10 was typically 35 to 45% narrower than by G₀W₀ in our tests."], "structure": {"cell": {"a": 7.103, "b": 9.616, "c": 10.624, "alpha": 80.91, "beta": 77.07, "gamma": 74.45}, "sites": [["C", "2i", 0.0241, 0.0515, 0.2824], ["C", "2i", 0.0428, 0.8359, 0.6376], ["C", "2i", 0.0881, 0.1812, 0.4362], ["C", "2i", 0.132, 0.5069, 0.681], ["C", "2i", 0.2139, 0.9605, 0.2733], ["C", "2i", 0.201, 0.3498, 0.7356], ["C", "2i", 0.2237, 0.6091, 0.85], ["C", "2i", 0.241, 0.3434, 0.8687], ["C", "2i", 0.2476, 0.7376, 0.6244], ["C", "2i", 0.2515, 0.461, 0.9224], ["C", "2i", 0.2795, 0.093, 0.4268], ["C", "2i", 0.2995, 0.4257, 0.048], ["C", "2i", 0.3281, 0.2805, 0.0874], ["C", "2i", 0.3423, 0.9833, 0.3449], ["H", "2i", -0.0215, 0.5539, 0.7249], ["H", "2i", 0.0362, 0.2649, 0.5021], ["H", "2i", 0.0735, 0.6768, 0.8776], ["H", "2i", 0.0851, 0.2947, 0.7352], ["H", "2i", 0.1467, 0.5148, 0.576], ["H", "2i", 0.2598, 0.8725, 0.2124], ["H", "2i", 0.2996, 0.7084, 0.525], ["H", "2i", 0.3117, 0.5034, 0.1077], ["H", "2i", 0.3306, 0.6645, 0.8658], ["H", "2i", 0.3365, 0.298, 0.671], ["H", "2i", 0.3527, 0.7876, 0.6501], ["H", "2i", 0.362, 0.2235, 0.1788], ["H", "2i", 0.3784, 0.1103, 0.4838], ["H", "2i", 0.4119, 0.5368, 0.6836], ["H", "2i", 0.4919, 0.9147, 0.3356], ["N", "2i", 0.2601, 0.5952, 0.7082], ["S", "2i", 0.2953, 0.1873, 0.9719], ["Cl", "2i", 0.1317, 0.9805, 0.8094], ["Cl", "2i", 0.3079, 0.5603, 0.3427]], "relaxed_in": "r²SCAN+rVV10", "before_relaxation": {"source": "a measured one from the Crystallography Open Database", "space_group": "P-1", "cell": {"a": 7.256, "b": 9.734, "c": 10.873, "alpha": 81.6, "beta": 78.53, "gamma": 73.69}, "sites": [["C", "2i", 0.0142, 0.0582, 0.2849], ["C", "2i", 0.0485, 0.8282, 0.6395], ["C", "2i", 0.0807, 0.1889, 0.4322], ["C", "2i", 0.1461, 0.4996, 0.6811], ["C", "2i", 0.2009, 0.9664, 0.2794], ["C", "2i", 0.2142, 0.3455, 0.738], ["C", "2i", 0.2292, 0.6063, 0.8486], ["C", "2i", 0.2477, 0.345, 0.87], ["C", "2i", 0.2508, 0.7292, 0.6277], ["C", "2i", 0.2546, 0.4612, 0.9209], ["C", "2i", 0.2672, 0.1004, 0.4257], ["C", "2i", 0.2934, 0.4304, 0.0471], ["C", "2i", 0.3187, 0.2895, 0.0872], ["C", "2i", 0.3265, 0.9901, 0.3491], ["H", "2i", 0.0109, 0.539, 0.7163], ["H", "2i", 0.0388, 0.265, 0.4882], ["H", "2i", 0.0972, 0.6638, 0.8724], ["H", "2i", 0.1154, 0.2953, 0.7397], ["H", "2i", 0.1591, 0.5008, 0.5904], ["H", "2i", 0.2419, 0.887, 0.2274], ["H", "2i", 0.2933, 0.7079, 0.5405], ["H", "2i", 0.3006, 0.5021, 0.0979], ["H", "2i", 0.3204, 0.6535, 0.8672], ["H", "2i", 0.3346, 0.2974, 0.6873], ["H", "2i", 0.3363, 0.7787, 0.6504], ["H", "2i", 0.3481, 0.2478, 0.1699], ["H", "2i", 0.356, 0.1158, 0.4751], ["H", "2i", 0.4027, 0.5367, 0.6884], ["H", "2i", 0.4579, 0.9284, 0.344], ["N", "2i", 0.2673, 0.5889, 0.7099], ["S", "2i", 0.293, 0.1927, 0.9747], ["Cl", "2i", 0.1395, 0.9748, 0.8039], ["Cl", "2i", 0.3052, 0.5538, 0.3438]]}}, "values": {"formation_energy_eV_per_atom": -0.096, "energy_above_hull_meV_per_atom": 169, "cohesive_energy_eV_per_atom": 4.75, "band_gap_eV": 3.58, "gap_is_direct": false, "least_direct_gap_eV": 3.66, "density_g_per_cm3": 1.47, "volume_Å3_per_atom": 10.27, "magnetic_order": "none", "covalent_groups_of_non_metals_per_formula_unit": {"C14H15ClNS": 1}, "dimensions_of_bonding": 0, "is_polar": false, "nearest_neighbours_Å": {"H–N": 1.07, "C–H": 1.08, "C–C": 1.37, "C–S": 1.72, "C–Cl": 1.74, "H–Cl": 1.94}, "neighbours": {"C1": "2 C at 1.39 and 1.40 Å (122° apart) and 1 Cl at 1.74 Å", "C2 and C10": "3 C at 1.37 to 1.50 Å", "C3, C5, C11, C12 and C14": "1 H at 1.08 to 1.09 Å and 2 C at 1.37 to 1.42 Å (C–C–C 112 to 121°)", "C4, C7 and C9": "2 H at 1.09 Å (109 to 110° apart), 1 N at 1.49 to 1.50 Å and 1 C at 1.49 to 1.52 Å (N–C–C 109 to 114°)", "C6": "2 H at 1.09 and 1.10 Å (108° apart) and 2 C at 1.49 and 1.52 Å (C–C–C 110°)", "C8": "2 C at 1.37 and 1.49 Å (124° apart) and 1 S at 1.72 Å", "C13": "1 H at 1.08 Å, 1 C at 1.37 Å and 1 S at 1.72 Å (C–C–S 112°)", "H1, H2, H3, H4, H5, H6, H7, H8, H9, H10, H11, H12, H13 and H15": "1 C at 1.08 to 1.10 Å", "H14": "1 N at 1.07 Å, facing 1 Cl at 1.94 Å (N–H···Cl 173°)", "N": "1 H at 1.07 Å and 3 C (1 at 1.49 and 2 at 1.50 Å)", "S": "2 C at 1.72 Å (92° apart)", "Cl1": "1 C at 1.74 Å", "Cl2": "1 H at 1.94 Å"}, "lowest_mixture_of_other_formulas": [{"formula": "CH4", "space_group": "I-43m", "share_of_atoms": 0.379, "formation_energy_eV_per_atom": -0.258, "structure_is_from": "the Materials Project"}, {"formula": "C", "share_of_atoms": 0.348}, {"formula": "NH4(HCl)3Cl", "space_group": "R3c", "share_of_atoms": 0.121, "formation_energy_eV_per_atom": -0.674, "structure_is_by_analogy": true}, {"formula": "NH4Cl", "space_group": "P-43m", "share_of_atoms": 0.121, "formation_energy_eV_per_atom": -0.706, "structure_is_from": "the Materials Project"}, {"formula": "S", "share_of_atoms": 0.03}], "energy_above_that_mixture_meV_per_atom": 169}, "measured": ["Measured at an unlisted temperature: a = 7.256 Å, b = 9.734 Å, c = 10.873 Å, α = 81.60°, β = 78.53° and γ = 73.69° (Enjalbert et al., Acta Crystallographica C, 1992; COD 2000822). The relaxed volume is 5.8% smaller. In the measured cell, the relaxed fractional coordinates put every atom but H within 0.12 Å of its measured place, and every H within 0.26 Å. A measured place of H is often rough, above all where it was found with X-rays, which hardly see H and put it too near the atom that it is bonded to."], "notes_on_the_results": {"notes": ["DFT reaches this structure both by itself and after a learned potential has taken the relaxation's first steps. No distortion of lower symmetry was looked for, except any that an order of spins or orbitals brings, so the crystal may be unstable against one.", "Its volume ends 6% smaller than in the measured structure from which it began. The calculation leaves out thermal and zero-point expansion.", "The strongest bonds, judged by their lengths, form separate C₁₄H₁₅NSCl groups and single Cl atoms, and the shortest contact between those is H–Cl at 1.94 Å. Between atoms other than H it is N–Cl at 3.00 Å.", "No moments survive from a start with parallel spins.", "The band gap is indirect, from the zone-boundary point k = (0, 0, 0.5) to the zone-boundary point k = (0.5, 0.5, 0.5). The least direct gap lies at a point near k = (0.35, 0.43, 0.52). Here k is in the reciprocal axes of the conventional cell."]}, "run_times": {"relaxation_and_ground_state": ["The learned potential PET-MAD, first guess at the structure, which DFT may not use (66 atoms): 27 s on 4 vCPUs (Intel Xeon).", "r²SCAN+rVV10 single point, 2 runs (66 atoms, spin-polarised): 17 s (12 k-points) and 28 s (18 k-points) on 16 vCPUs (Intel Xeon).", "r²SCAN+rVV10 relaxation, 4 runs (66 atoms): from 15 s (18 k-points, 2 steps) to 50 s (12 k-points, 14 steps) on 16 vCPUs, summing to 1.9 min.", "r²SCAN+rVV10 single point with band energies, 3 runs (66 atoms, 18 k-points): from 30 s (bands at 44 k-points) to 58 s (bands at 82 k-points) on 16 vCPUs (Intel Xeon), summing to 2.0 min.", "Together these used 76 vCPU-minutes."]}}